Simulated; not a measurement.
{"formula": "Li2TiSiO5", "space_group": "P4/nmm", "property": "relaxed structure and formation energy", "method": {"name": "r²SCAN", "program": "dft", "known_error": "On oxides and halides in our tests, it missed measured formation enthalpies by 0.07 eV per atom and volumes by 1% on average. Its competing phases and elements may have used any of our builds. Put on one zero, their energies agreed within 0.13 meV per atom in nine of ten, but about one magnetic run in fifty ended in another state."}, "notes": ["A learned potential took the relaxation's first steps, and DFT finished it. No distortion of lower symmetry was looked for, except any that an order of spins or orbitals brings, so the crystal may be unstable against one.", "The hull is built from a list of measured and predicted phases of these elements, in the same method. Most of those were relaxed by a learned potential and then loosely by DFT, which in a few left the potential's cell as it was.", "In our tests the cohesive energies of 22 transition metals missed by 0.4 eV per atom on average, and a compound carries its elements' errors in proportion.", "A label such as O1 counts that element's sites, in the structure's order.", "The formation energy is relative to bcc Li, ω-Ti (lower in r²SCAN than its usual form), diamond Si and O₂ molecules.", "Our list of phases has no other structure of this formula, so none was compared.", "In a wide-gap oxide of Ti, V, Nb, Ta, Mo or W, the gap in r²SCAN is typically 0 to 15% below the measured edge of absorption, by our tests."], "structure": {"origin_choice": 2, "cell": {"a": 6.426, "c": 4.394}, "sites": [["Li", "4d", 0, 0, 0], ["Ti", "2c", 0.25, 0.25, 0.4035], ["Si", "2b", 0.75, 0.25, 0.5], ["O", "2c", 0.25, 0.25, 0.792], ["O", "8i", 0.25, 0.5449, 0.2824]], "relaxed_in": "r²SCAN", "before_relaxation": {"source": "a calculated one from the Materials Project", "space_group": "P4/nmm", "origin_choice": 2, "cell": {"a": 6.477, "c": 4.491}, "sites": [["Li", "4d", 0, 0, 0], ["Ti", "2c", 0.25, 0.25, 0.4069], ["Si", "2b", 0.75, 0.25, 0.5], ["O", "2c", 0.25, 0.25, 0.7899], ["O", "8i", 0.25, 0.5447, 0.284]]}}, "values": {"formation_energy_eV_per_atom": -2.948, "energy_above_hull_meV_per_atom": 0, "cohesive_energy_eV_per_atom": 5.92, "band_gap_eV": 3.84, "gap_is_direct": false, "least_direct_gap_eV": 4.12, "density_g_per_cm3": 3.11, "volume_Å3_per_atom": 10.08, "magnetic_order": "none", "dimensions_of_bonding": 3, "is_polar": false, "nearest_neighbours_Å": {"Si–O": 1.63, "Ti–O": 1.71, "Li–O": 2.05}, "neighbours": {"Li": "6 O (4 at 2.05 and 2 at 2.45 Å) [LiO₆ octahedron, uneven bonds, angles 79 to 101°]", "Ti": "5 O (1 at 1.71 and 4 at 1.97 Å) [TiO₅ square pyramid]", "Si": "4 O at 1.63 Å [SiO₄ tetrahedron]", "O1": "1 Ti at 1.71 Å and 4 Li at 2.45 Å", "O2": "1 Si at 1.63 Å, 1 Ti at 1.97 Å and 2 Li at 2.05 Å"}, "shortest_distances_of_other_pairs_Å": {"Li–Ti": 2.88, "Li–Si": 3.16, "Li–Li": 3.21, "Ti–Si": 3.24}, "lowest_mixture_of_other_formulas": [{"formula": "Li2SiO3", "space_group": "Cmc2_1", "share_of_atoms": 0.667, "formation_energy_eV_per_atom": -2.734, "structure_is_from": "the Materials Project"}, {"formula": "TiO2", "space_group": "I4_1/amd", "share_of_atoms": 0.333, "formation_energy_eV_per_atom": -3.326, "structure_is_from": "the Materials Project"}], "energy_above_that_mixture_meV_per_atom": -16}, "notes_on_the_results": {"notes": ["Through its 6 O, Li shares edges with 4 Li and 2 Ti, and corners with 2 Li (Li–O–Li 136°), 2 Ti and 4 Si. Through its 5 O, Ti shares edges with 4 Li, and corners with 4 Li and 4 Si. Through its 4 O, Si shares corners with 8 Li and 4 Ti.", "The TiO₂ in the mixture lies 14 meV per atom below its usual form, which is in space group P4_2/mnm (COD 9001681).", "The relaxed crystal is itself among the listed phases, one from the Materials Project, and the Materials Project or the COD lists a sample in its space group.", "No moments survive from a start with parallel spins.", "The band gap is indirect, from Γ to M. The least direct gap lies at Γ."]}, "run_times": {"relaxation_and_ground_state": ["r²SCAN single point, 2 runs (18 atoms): 9 s (48 k-points, spin-polarised) and 11 s (192 k-points) on 4 vCPUs (AMD EPYC).", "r²SCAN relaxation (18 atoms, 48 k-points, 5 steps): 11 s on 4 vCPUs (AMD EPYC).", "r²SCAN single point with band energies, 3 runs (18 atoms, 48 k-points): from 7 s (bands at 6 k-points) to 13 s (bands at 60 k-points) on 4 vCPUs (AMD EPYC), summing to 28 s.", "Together these used 3.9 vCPU-minutes."]}}